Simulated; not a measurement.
{"formula": "FeGaF5", "space_group": "Immm", "property": "electronic permittivity and Born charges", "method": {"name": "HSE06 perturbation theory, with the ions held, on the structure from r²SCAN+U (U = 2.5 eV on Fe), in its magnetic order and averaged over that order's domains", "program": "dft", "known_error": "In our tests of HSE06 on 15 magnetic insulators, beside four in which it gave no value or didn't finish, the electronic permittivity was typically 6% from the measured one, and no crystal's mean error was much over 10%, except in two compounds of Eu, whose values were 20 and 51% too high."}, "notes": ["The indices and the reflectance, at normal incidence, hold well below the gap and above the vibrations, and the polarisability is by Clausius and Mossotti's relation. A single permittivity is a mean over directions, and the single index and the reflectance follow from the mean electronic permittivity. The principal indices are listed lowest first, and the birefringence is their spread.", "Tensors have x along a and y in the plane of a and b, and a Born tensor is that of the atom at its site's listed position, with a row for each direction of the field. An element's sites are numbered in the structure's order.", "The structure's stability wasn't tested in HSE06.", "The remaining notes are on the crystal's structure and ground state.", "In our tests on five chlorides and bromides, the gap in r²SCAN with a U was up to 1.5 eV too narrow. We have tested no fluoride, whose gap may be several eV too narrow.", "r²SCAN+U can choose the wrong magnetic order, or give one to a crystal that really has none."], "values": {"electronic_permittivity": 2.18, "refractive_index": 1.48, "principal_refractive_indices": [1.47, 1.473, 1.482], "birefringence": 0.012, "reflectance_below_the_gap": 0.037, "electronic_polarisability_Å3_per_formula_unit": 5.98, "electronic_permittivity_tensor": [[2.17, 0, 0], [0, 2.16, 0], [0, 0, 2.2]], "born_charges_e": [{"site": "Fe", "mean": 2.34, "tensor": [[2.43, 0, 0], [0, 1.91, 0], [0, 0, 2.67]]}, {"site": "Ga", "mean": 3.25, "tensor": [[3.23, 0, 0], [0, 3.23, 0], [0, 0, 3.3]]}, {"site": "F1", "mean": -1.15, "tensor": [[-1.92, 0, 0], [0, -0.84, 0], [0, 0, -0.68]]}, {"site": "F2", "mean": -1.11, "tensor": [[-1.18, 0, 0], [0, -1.47, 0], [0, 0, -0.69]]}, {"site": "F3", "mean": -1.11, "tensor": [[-0.69, 0, 0], [0, -0.67, 0], [0, 0, -1.95]]}]}, "structure": {"cell": {"a": 3.707, "b": 6.289, "c": 7.632}, "sites": [["Fe", "2a", 0, 0, 0], ["Ga", "2c", 0.5, 0.5, 0], ["F", "2d", 0.5, 0, 0.5], ["F", "4h", 0, 0.3004, 0.5], ["F", "4i", 0, 0, 0.2535]], "relaxed_in": "r²SCAN+U (U = 2.5 eV on Fe)", "starting_structure": "a calculated one from the Alexandria database"}, "ground_state": {"method": "r²SCAN+U", "program": "dft", "energy_above_hull_meV_per_atom": 27, "magnetic_order": "antiferromagnetic"}, "run_times": {"this_property": ["HSE06 single point (14 atoms, 16 k-points, spin-polarised): 96 s on 16 vCPUs (Intel Xeon).", "HSE06 DFPT permittivity and Born charges with their ground state (14 atoms, 16 k-points, further k-points of its own for the field's response, spin-polarised): 3.1 min on 16 vCPUs (Intel Xeon).", "Together these used 75 vCPU-minutes."]}}